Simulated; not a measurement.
{"formula": "Ag5Au5Sn2", "space_group": "C2/m", "property": "optical response and colour of a metal", "method": {"name": "r²SCAN", "program": "dft", "known_error": "In our tests on 21 metals, its reflectance near 633 nm missed the measured one by 4 percentage points in the median, but by 19 to 28 in copper, TiN and AuAl₂, and in an earlier test by 38 in VN."}, "notes": ["The spectrum is that of independent particles, without local fields or spin–orbit coupling. The free electrons' damping isn't calculated, but taken as 0.1 eV. The transitions between bands are smeared by 0.1 eV, and their lifetimes, which would smooth peaks and dips, are left out.", "A reflectance is a flat surface's at normal incidence, and the colour is that of its mirror reflection in daylight. They and ε are means over polarisations. The film is free-standing and has that mean ε, and the sunlight is AM1.5G. The sphere is far smaller than the wavelength, and a value for a range is a mean over photon energy.", "r²SCAN puts the filled d bands of Ag and Au too high, so any transitions from them begin too low, in a true metal by some tenths of an eV.", "The lowest plasmon is taken as the first energy at which ε₁ rises through zero with an ε₂ under 2, or under 5 if that zero is sharp."], "values": {"unscreened_plasma_energy_of_free_electrons_eV": 6.27, "least_unscreened_plasma_energy_over_polarisations_eV": 5.87, "polarisation_of_plasmon_and_onset": "in the direction in which the crystal conducts best", "lowest_plasmon_eV": null, "interband_onset_eV": null, "reflectance_percent": {"450 nm": 68, "550 nm": 75, "633 nm": 78, "650 nm": 78}, "permittivity_at_633_nm": {"ε1": -19, "ε2": 14}, "interband_ε2": {"0.5 eV": 129, "0.75 eV": 67, "1 eV": 41, "1.25 eV": 29, "1.5 eV": 21, "2 eV": 13, "3 eV": 6.3, "5 eV": 4.3}, "plasmonic_quality_−ε1/ε2_at_633_nm": 1.3, "colour_CIELAB": {"L*": 89, "a*": 0, "b*": 6, "C*": 6}, "sunlight_absorbed_by_an_opaque_piece_percent": 22, "daylight_through_a_10_nm_film_percent": 29, "width_of_hyperbolic_range_eV": 0.0, "absorption_of_a_small_sphere_in_water_um2_per_um3": {"400 to 700 nm": 20, "700 to 1350 nm": 2.6}, "mean_interband_ε2_from_800_to_2500_nm": 51}, "structure": {"cell": {"a": 12.888, "b": 4.119, "c": 9.392, "beta": 117.86}, "sites": [["Ag", "2a", 0, 0, 0], ["Ag", "4i", 0.172, 0, 0.5051], ["Ag", "4i", 0.2443, 0, 0.2549], ["Au", "2d", 0, 0.5, 0.5], ["Au", "4i", 0.333, 0, 0.9882], ["Au", "4i", 0.4183, 0, 0.7452], ["Sn", "4i", 0.0866, 0, 0.7583]], "relaxed_in": "r²SCAN", "starting_structure": "a calculated one from the Alexandria database"}, "ground_state": {"method": "r²SCAN", "program": "dft", "energy_above_hull_meV_per_atom": 52, "magnetic_order": "none"}, "notes_on_the_results": {"notes": ["The free electrons' plasma energy is 6.27 eV (6.6 at 8° from a, 6.3 along b and 5.9 nearly perpendicular to the ab plane). The plasmon is given for light polarised in the direction in which the crystal conducts best. That polarisation's ε₁ first rises through zero at 8.65 eV, but with an ε₂ of 2.5 that is too damped to count as a plasmon. With such a loss a zero counts only if its width is under a fifth of its energy, and this one's width is more than that energy. That polarisation has no plasmon up to 22 eV.", "For light polarised in the direction in which the crystal conducts best, the ε₂ of the transitions between bands is already over 1 at 0.3 eV, the lowest energy that is looked at, so no onset is given.", "At 633 nm, depending on the polarisation, the reflectance runs from 73 to 81%, a contrast of 8 points.", "The absorption of a small sphere of it in water has no strong, clear peak between 0.5 and 5 eV, but rises to 96 μm² per μm³ by 5 eV. The sphere's plasmon needs ε₁ near −3.5 and a small ε₂."]}, "run_times": {"this_property": ["r²SCAN single point with independent-particle optics (12 atoms, 288 k-points, 177 bands, k·p interpolation between the k-points): 53 s on 16 vCPUs (AMD EPYC)."]}}